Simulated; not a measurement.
{"formula": "ZnInGaO4", "space_group": "R3m", "property": "point defect", "of": {"defect": "Si on Ga's site"}, "method": {"name": "r²SCAN supercell at one k-point, searched from several starting structures in PBEsol, corrected for its size, and set against HSE06's band edges, with the energies of the states that are stable or nearly so from a larger supercell of 175 atoms", "program": "VASP 6.6.1, with our DFT code for the band edges and the permittivity, and pydefect 0.10.1 for the correction", "known_error": "Twenty donors' levels were 0.15 eV from measured ones on average, but the seven deeper than 0.1 eV were 0.4 off and the worst 1.4; formation energies were 0.5 eV off for Schottky and Frenkel pairs, nearly all in halides, and a like calculation of neutral oxygen vacancies was 0.8 eV off; those tests had no larger supercell."}, "notes": ["Charges from +1 to −1 were calculated, in a supercell of 63 atoms whose images lie 9.9 Å apart. There, at one mean-value k-point, away from Γ, VASP relaxed nine defect structures with PBEsol, and then, with r²SCAN, the best at each charge that the defect held. A relaxation stops, often at its first step in the second functional, once it is predicted to gain under 4 meV more in the first or 8 meV in the second, and that gain is counted. One that runs out of steps may have up to 50 meV left. The size correction (after Kumagai and Oba) uses a static permittivity of 9.4 to 13.0 by axis.", "A DX centre isn't ruled out, since the search has missed that deep state of charge −1 in other such donors. Only the nearest neighbours are listed, so longer bonds may be left out. HSE06 often makes so wide a gap too narrow, by a few tenths of an eV or, in the widest, by over 2 eV, so levels may lie further from one edge or both than is given, and one just inside the true gap may be missed. The edges' error also passes into the formation energies of charged states, and of those with a shallow or localised carrier.", "The remaining notes are on the crystal's structure and ground state.", "The gap of an oxide of Zn, Cd, In or tetravalent Sn in r²SCAN is often half the real one."], "structure": {"cell": {"a": 3.311, "c": 25.764}, "sites": [["Zn", "3a", 0, 0, 0], ["In", "3a", 0, 0, 0.2157], ["Ga", "3a", 0, 0, 0.4316], ["O", "3a", 0, 0, 0.0977], ["O", "3a", 0, 0, 0.3553], ["O", "3a", 0, 0, 0.5074], ["O", "3a", 0, 0, 0.9235]], "relaxed_in": "r²SCAN", "starting_structure": "a calculated one from the Materials Project"}, "values": {"host_band_gap_eV": 3.01, "stable_charges": [1, 0], "further_charges_may_be_stable": true, "transition_levels": [{"charges": "+1/0", "above_valence_band_eV": 2.98, "below_conduction_band_eV": 0.03, "kind": "shallow donor"}], "formation_energy_with_fermi_level_at_valence_band_top_eV": {"+1": -1.98, "0": 1.0}, "formation_energy_with_fermi_level_in_mid_gap_eV": -0.48, "growth_for_these_energies": {"favours_the_defect": "most", "chemical_potentials_from_elements_at_0_K_eV": {"Si": -3.16, "Ga": -0.81}, "in_equilibrium_with": ["the phases into which the crystal would decompose, in its place", "solid In₂O₃ from the Materials Project", "solid ZnGa₂O₄ from the Materials Project", "solid InO from Alexandria", "solid Zn₂SiO₄ from the Materials Project"]}}, "ground_state": {"method": "r²SCAN", "program": "our DFT code", "energy_above_hull_meV_per_atom": 22, "magnetic_order": "none"}, "notes_on_the_results": {"notes": ["Aligned by the mean electrostatic potential, HSE06's valence-band top lies 0.96 eV below r²SCAN's, and its conduction-band bottom 0.29 eV above r²SCAN's, whose gap is 1.76 eV with the supercell's settings. Unless it is said below, a deep level stays put while those edges move, so its depth changes by that edge's shift.", "With r²SCAN, VASP also relaxed the states that are stable or nearly so in a larger supercell, of 175 atoms whose images lie 12.8 Å apart, and corrected them likewise. That changed their energies by −0.01 eV at +1. The results include those changes, while the structures and any other state's energy are the first cell's. Counting from the valence-band top, the first cell alone gave (+1/0) shallow, about 0.029 eV from the conduction-band bottom by a hydrogen-like model.", "The level (+1/0) is shallow: no deeper state of its electron was found by a search that began in PBEsol, and a hydrogen-like model with a calculated band mass of 0.23 free-electron masses binds it by roughly 0.029 eV.", "At a charge of +1, it has 5 O at 1.72 to 1.82 Å, where Ga had 5 O at 1.91 to 1.97 Å.", "These energies put the crystal 22 meV per atom above its competing phases of other formulas, which is within the functional's error, so it is taken as level with them, which narrows the chemical potentials' range or fixes them.", "O₂ is taken as no richer than at 1000 K and 1 bar, and all else is at 0 K. With the Fermi level less than 1.98 eV above the valence-band top its energy is below zero, so it would form until it had pushed the Fermi level back."]}, "run_times": {"this_property": ["Our DFT code, r²SCAN single point (7 atoms, 121 k-points): 4 s on 4 vCPUs (AMD EPYC).", "Our DFT code, HSE06 single point with band energies (7 atoms, 121 k-points, bands at 3 k-points): 31 s on 16 vCPUs (AMD EPYC).", "Our DFT code, r²SCAN single point with band energies (7 atoms, 432 k-points, bands at 4 k-points): 5 s on 4 vCPUs (AMD EPYC).", "Our DFT code, r²SCAN DFPT Γ-point phonons, permittivity and Born charges with their ground state (7 atoms, 256 k-points, 256-point k-mesh for the density and further k-points of its own for the field's response): 15 s on 16 vCPUs (AMD EPYC).", "pydefect, finite-size charge corrections, 9 runs: 2 s each on 4 vCPUs (AMD EPYC), summing to 18 s.", "Its runs, timed or not, include those on the perfect crystal, and any on an element, but not those behind its hull of competing phases."]}}